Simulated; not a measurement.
{"formula": "Y2InC", "space_group": "R-3m", "property": "orbital make-up of the electronic states", "method": {"name": "r²SCAN, with Löwdin's projections of the states", "program": "our DFT code", "known_error": "In our tests on 61 crystals, our DFT code and VASP agreed within 0.05 eV on a centre and 1 point on a share nine times in ten, but another choice of orbitals often changes a share by 10 to 60% of itself, and typically moves a centre by 0.1 eV, or by 0.3 for an early metal's d and 0.7 for a metal's p."}, "notes": ["Our DFT code projects the states on free atoms' orbitals, made orthogonal by Löwdin's method, and our own script averages over energy, so counts and shares are approximate.", "A shell's centre is the mean energy of the middle 80% of its filled states, over all its element's atoms, and its marks are the means around their 10% and 90% points. Its count includes its share of the bonds, so a formally empty shell has one too.", "Energies are from the Fermi level, and states are counted down to −17 eV. A shell may have gaps between its marks, so its centre is a mean and needn't be a level. Weight in a distant band can pull a mark far out, and the centre too.", "Densities of states are of both spins, and are converged to about 5%, except beside narrow peaks and in dips. Those at the Fermi level are averaged over about 0.1 eV, so beside a steep edge they take in its tail.", "The rest of the states lies in shells that aren't named, such as most elements' outer s, or in no orbital, as between the atoms. Most metals' empty p shells aren't projected on, so their neighbours' counts and shares take in part of that weight.", "The d shell of Y is wide enough to take in part of the neighbours' states, so its weight in the filled states and at the Fermi level can be too high.", "These states are calculated without spin–orbit coupling, which would split In 5p."], "structure": {"cell": {"a": 3.613, "c": 24.279}, "sites": [["Y", "6c", 0, 0, 0.2224], ["In", "3a", 0, 0, 0], ["C", "3b", 0, 0, 0.5]], "relaxed_in": "r²SCAN", "starting_structure": "a calculated one from the Alexandria database"}, "values": {"filled_shells": {"Y 4d": {"electrons_per_atom": 1.8, "centre_eV": null, "lower_mark_eV": null, "upper_mark_eV": -0.3}, "In 5s": {"electrons_per_atom": 1.3, "centre_eV": -4.83, "lower_mark_eV": -6.7, "upper_mark_eV": -2.3}, "In 5p": {"electrons_per_atom": 2.1, "centre_eV": -1.41, "lower_mark_eV": null, "upper_mark_eV": -0.1}, "C 2p": {"electrons_per_atom": 3.4, "centre_eV": -1.57, "lower_mark_eV": -2.6, "upper_mark_eV": -0.8}}, "states_at_the_fermi_level_per_eV_per_atom": 0.56, "mean_states_per_eV_per_atom_in_ranges_from_the_fermi_level": {"−1.5 to 0 eV": 0.9, "−0.3 to 0 eV": 0.8, "0 to 0.3 eV": 0.31, "0 to 1.5 eV": 0.37}, "shares_at_the_fermi_level_percent": {"In 5p": 45, "Y 4d": 40, "C 2p": 6, "In 5s": 3, "the rest": 6}, "states_at_the_fermi_level_per_eV_per_atom_of_its_element": {"Y 4d": 0.45, "In 5s": 0.058, "In 5p": 1.01, "C 2p": 0.14}}, "ground_state": {"method": "r²SCAN", "program": "our DFT code", "energy_above_hull_meV_per_atom": 85, "magnetic_order": "none"}, "notes_on_the_results": {"notes": ["Part of Y 4d lies far down, among the s bands, which pull its lower mark down to −7.5 eV, and can pull its centre too, which comes out at −2.01 eV, so neither is given as a value.", "Part of In 5p lies far down, among the s bands, which pull its lower mark down to −5.1 eV, so that isn't given as a value.", "Within 1.5 eV of the Fermi level the density of states, per eV and atom and averaged over about 0.1 eV, is highest (1.62) at −1.10 eV. It stays above half of that from −1.63 to −0.98 eV, which reaches beyond those 1.5 eV. Within 1.5 eV of the Fermi level it is lowest (0.22) at the upper end of that range."]}, "run_times": {"this_property": ["Our DFT code, r²SCAN single point with density of states (4 atoms, 11×11×11 k-mesh, 21×21×21 k-mesh for the density of states): 14 s on 16 vCPUs (AMD EPYC)."]}}